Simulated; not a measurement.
{"formula": "AlSb0.364P0.636", "space_group": "F-43m", "property": "random alloy", "of": {"alloy": "AlSb1-xPx", "x": 0.636}, "method": {"name": "r²SCAN+rVV10 on a special quasirandom cell of 110 atoms, at 0 K and without the entropy of mixing; the gap is HSE06's without spin–orbit coupling, self-consistent on one k-point, plus what a dense mesh adds in the end members, and with degenerate band edges averaged", "program": "The DFT code, and icet 4.0 for the arrangement", "known_error": "In our tests on 14 alloys of tetrahedral semiconductors, the gap (with spin–orbit coupling, where that was calculated) was on average 0.2 eV narrower than the measured one (mostly at low temperature)."}, "notes": ["The distances are means over each shared site's 4 nearest atoms.", "Our list of phases has no other structure of this formula, so none was compared."], "caution": "Some of these results are doubtful; see the notes after them.", "values": {"band_gap_eV": 1.53, "band_gap_with_spin_orbit_eV": null, "gap_type": null, "bowing_at_this_x_eV": null, "end_members_gaps_in_this_structure_eV": {"AlSb": 1.76, "AlP": 2.36}, "mixing_energy_meV_per_atom": 54.4, "interaction_parameter_eV_per_shared_site": 0.47, "formation_energy_eV_per_atom": -0.496, "density_g_per_cm3": 3.25, "volume_Å3_per_atom": 23.27, "volume_above_vegards_law_percent": -0.5, "mean_nearest_neighbour_distances_Å": {"Al–Sb": 2.61, "Al–P": 2.4}}, "structure": {"cell": {"a": 5.71}, "sites": [["Al", "4a", 0, 0, 0], [{"Sb": 0.364, "P": 0.636}, "4c", 0.25, 0.25, 0.25]], "relaxed_in": "r²SCAN+rVV10", "starting_structure": "one between the relaxed AlSb and AlP, both begun in the structure of AlSb, which is a measured one from the Crystallography Open Database"}, "ground_state": {"method": "r²SCAN+rVV10", "program": "dft", "energy_above_hull_meV_per_atom": 54}, "notes_on_the_results": {"notes": ["The valence top has only 49% of its weight at Γ, unlike an end member's, so the gap counts as neither direct nor indirect. It may be narrower in a larger cell.", "The gap with spin–orbit coupling has no value, since the valence top's levels lie 0.31 eV apart in this cell, and the coupling moves them differently. Taken as it stands, the coupling's change of −0.12 eV would give 1.41 eV.", "The bowing has no value, since a band edge is unlike the end members'. Taken as they stand, the gaps would give 2.65 eV.", "The structure is the supercell's average, in AlSb's symmetry, and the atoms lie up to 0.37 Å from its sites. A learned potential took the relaxation's first steps, and DFT finished it.", "The formation energy is relative to fcc Al, rhombohedral Sb and black P (measured enthalpies start from red P or else from white P, which lies higher)."]}, "run_times": {"this_property": ["r²SCAN+rVV10 single point, 7 runs (2 atoms): from 1 s (1,024 k-points) to 6 s (6×6×6 k-mesh, spin-polarised) on 4 vCPUs, summing to 26 s.", "r²SCAN+rVV10 relaxation, 2 runs (2 atoms, 6×6×6 k-mesh, 4 steps): 6 to 7 s each on 4 vCPUs.", "r²SCAN+rVV10 relaxation (110 atoms, 2×2×2 k-mesh, 4 steps): 11 min on 16 vCPUs (AMD EPYC).", "r²SCAN+rVV10 single point with band energies, 8 runs (2 atoms): from 1 s (6×6×6 k-mesh, bands at 68 k-points) to 3 s (55 k-points, bands at 5 k-points) on 4 vCPUs, summing to 14 s.", "r²SCAN+rVV10 single point with band energies (110 atoms, 1 k-point, bands at 8 k-points): 8.1 min on 16 vCPUs (AMD EPYC).", "r²SCAN+rVV10+SOC single point with band energies, 4 runs (2 atoms): from 4 s (55 k-points, bands at 5 k-points) to 14 s (5×5×5 k-mesh, bands at 9 k-points) on 4 vCPUs, summing to 36 s.", "r²SCAN+rVV10+SOC single point with band energies (110 atoms, 1 k-point, bands at 2 k-points): 57 min on 16 vCPUs (Intel Xeon).", "The learned potential PET-MAD, first guess at the structure, which DFT may not use (2 atoms): 13 s on 4 vCPUs (Intel Xeon).", "The learned potential PET-MAD, relaxations of the shaken end members, with the choice of their supercell (110 atoms): 39 s on 4 vCPUs (Intel Xeon).", "HSE06 single point with band energies, 4 runs (2 atoms, bands at 5 k-points): from 8 s (6×6×6 k-mesh) to 26 s (55 k-points) on 16 vCPUs, summing to 68 s.", "icet and the learned potential PET-MAD, search for a special quasirandom structure, and its relaxation to start DFT from (110 atoms): 42 s on 4 vCPUs (Intel Xeon).", "HSE06 single point with unfolded bands (110 atoms, 1 k-point, bands at 3 k-points): 38 min on 16 vCPUs (AMD EPYC).", "Together these used 31 vCPU-hours.", "Of these, the runs added for a random alloy's supercell used 31 vCPU-hours.", "Its runs, timed or not, include those on its pure end members."]}}